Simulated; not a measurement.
{"formula": "Sr7Zr(BO3)6", "space_group": "R-3", "property": "point defect", "of": {"defect": "B vacancy"}, "method": {"name": "r²SCAN supercell at one k-point, searched from several starting structures in PBEsol, corrected for its size, and set against HSE06's band edges", "program": "VASP 6.6.1, with our DFT code for the band edges and the permittivity, and pydefect 0.10.1 for the correction"}, "notes": ["Charges from +3 to −3 were calculated, in a supercell of 64 atoms whose images lie 9.6 Å apart. There, at one mean-value k-point, away from Γ, VASP relaxed 44 defect structures with PBEsol, and then, with r²SCAN, the best at each charge that the defect held. A relaxation stops, often at its first step in the second functional, once it is predicted to gain under 4 meV more in the first or 8 meV in the second, and that gain is counted. One that runs out of steps may have up to 50 meV left. The size correction (after Kumagai and Oba) uses a static permittivity of 10.5 to 11.0 by axis.", "The remaining notes are on the crystal's structure and ground state.", "The gap in r²SCAN is typically 20 to 30% too narrow, by our tests."], "caution": "Some of these results are doubtful; see the notes after them.", "structure": {"cell": {"a": 12.511, "c": 9.448}, "sites": [["Sr", "3a", 0, 0, 0], ["Sr", "18f", 0.0415, 0.4618, 0.3177], ["Zr", "3b", 0, 0, 0.5], ["B", "18f", 0.055, 0.1997, 0.2426], ["O", "18f", 0.0093, 0.7441, 0.7973], ["O", "18f", 0.0423, 0.1575, 0.3837], ["O", "18f", 0.0501, 0.8678, 0.1564]], "relaxed_in": "r²SCAN", "starting_structure": "a calculated one from the Materials Cloud three-dimensional crystals database, as copied in the data set Massive Atomic Diversity"}, "values": {"host_band_gap_eV": 5.86, "stable_charges": [2, 1, 0, -1, -3], "transition_levels": [{"charges": "+2/+1", "above_valence_band_eV": 0.65, "below_conduction_band_eV": 5.21}, {"charges": "+1/0", "above_valence_band_eV": 1.41, "below_conduction_band_eV": 4.46}, {"charges": "0/-1", "above_valence_band_eV": 2.37, "below_conduction_band_eV": 3.5}, {"charges": "-1/-3", "above_valence_band_eV": 3.19, "below_conduction_band_eV": 2.67}], "formation_energy_with_fermi_level_at_valence_band_top_eV": {"+2": 1.16, "+1": 1.82, "0": 3.22, "-1": 5.59, "-2": 8.93, "-3": 11.97}, "formation_energy_with_fermi_level_in_mid_gap_eV": 2.66, "growth_for_these_energies": {"favours_the_defect": "most", "chemical_potentials_from_elements_at_0_K_eV": {"B": -5.22}, "in_equilibrium_with": ["O₂ gas at 1000 K and 1 bar", "solid Sr₃(BO₃)₂ from the Materials Project", "solid Sr₂Zr₇O₁₆ from the Materials Project"]}, "opposite_growth": {"chemical_potentials_from_elements_at_0_K_eV": {"B": -0.27}, "in_equilibrium_with": ["solid Sr₃(BO₃)₂ from the Materials Project", "solid ZrB₂ from the Materials Project", "solid SrB₂O₄ from the Materials Project"], "adds_to_formation_energy_eV": 4.95}, "unpaired_electrons": {"+2": 1, "+1": 0, "0": 1, "-1": 0, "-3": 0}, "capture_of_a_carrier": {"charge_before": -3, "captures": "hole", "zero_phonon_line_eV": 3.04, "relaxation_energy_eV": 1.13, "mean_phonon_energy_meV": 34, "huang_rhys_factor": 33.5, "classical_barrier_to_nonradiative_capture_eV": 0.8, "emission_peak_if_radiative_eV": 1.9, "emission_width_at_300_K_eV": 0.61}}, "ground_state": {"method": "r²SCAN", "program": "our DFT code", "energy_above_hull_meV_per_atom": 0, "magnetic_order": "none"}, "notes_on_the_results": {"notes": ["Aligned by the mean electrostatic potential, HSE06's valence-band top lies 0.83 eV below r²SCAN's, and its conduction-band bottom 0.36 eV above r²SCAN's, whose gap is 4.67 eV with the supercell's settings. Unless it is said below, a deep level stays put while those edges move, so its depth changes by that edge's shift.", "The level (−1/−3) takes more than one electron at once (negative U), and there the charge −2 lies 0.15 eV higher.", "At a charge of −3, one O atom nearby moves 1.0 Å away from the site, and then has 4 Sr at 2.33 to 2.41 Å, 1 B at 2.69 Å and 1 O at 2.82 Å, while 2 other O atoms move 0.6 Å. At a charge of −1, its 3 nearest O (at first 1.36 to 1.41 Å away) move by up to 0.4 Å outwards and 0.3 Å inwards, and two O have formed a bond of 1.51 Å. At a charge of 0, with one unpaired electron and 96% of the atoms' spin on two O, its 3 nearest O (at first 1.36 to 1.41 Å away) move by up to 0.2 Å outwards and 0.3 Å inwards, and two O have formed a bond of 1.34 Å. At a charge of +1, one O atom nearby moves 1.0 Å towards the site, and then has 2 O at 1.44 to 1.47 Å, while one other O atom moves 0.7 Å. At a charge of +2, with one unpaired electron and 90% of the atoms' spin on three O, one O atom nearby moves 1.1 Å, into the empty site, and then has 2 O at 1.34 to 1.39 Å, while one other O atom moves 0.8 Å.", "At a charge of −3 the defect can capture a hole from the valence-band top, which frees 3.04 eV. The atoms then move, by 5.6 amu^½ Å in mass-weighted distance, and give 1.13 eV to phonons, so the emission peaks at 1.90 eV. Of that relaxation, 0.49 eV is the correction for the cell's size, mostly for the ions' polarisation beyond it. The motion and its forces are only those within the cell. By the forces that set off that motion, the phonons' mean energy is 34 meV, and so the Huang–Rhys factor is 33. That makes the band 0.46 eV wide at half its height in the cold, and 0.61 eV at 300 K. The two states' parabolas cross 0.80 eV up, which is the classical barrier to capture without light. Any error in HSE06's gap passes into these energies. This capture is at the level (−2/−3), 3.04 eV above the valence-band top and 2.83 eV below the conduction-band bottom. That isn't among the levels above, since the state at a charge of −2 misses being stable by 0.15 eV where it comes nearest. In that state, with one unpaired electron and 83% of the atoms' spin on one O, its 3 nearest O (at first 1.36 to 1.41 Å away) move by 0.1 to 0.9 Å outwards. Stiff modes rule the phonons' mean energy, so the Huang–Rhys factor is a lower bound. The hole is taken from its band's edge, though by this method it first traps itself in this crystal, by 1.04 eV, which would lower the zero-phonon line by as much. In our tests in GaN, this method's emission peaks were 0.15 to 0.9 eV too low.", "At a charge of −1 at least one starting structure didn't settle, or rearranged the whole cell, and is left out. At a charge of −1 or above, the vacancy's holes can bond the anions around it in many ways. So further starting structures brought those anions together, or moved one towards the empty site. The most promising new structures, if any, were also relaxed in r²SCAN, and count where it finds them clearly lower. A still lower one isn't ruled out.", "With the Fermi level at the valence-band top, the formation energy is 2.70 eV at a charge of +3. By these runs that charge is never stable, and in a larger cell the defect may not keep it.", "O₂ is taken as no richer than at 1000 K and 1 bar, and all else is at 0 K. With the Fermi level less than 1.87 eV below the conduction-band bottom its energy is below zero, so it would form until it had pushed the Fermi level back.", "The size correction reaches 1.8 eV, so the energy at a charge of −3 is less sure. The level (+2/+1) lies inside r²SCAN's own valence band, and would leave the gap if it moved with that edge to HSE06's. By this method, the last hole at a charge of +2 is bound hardly more deeply, if at all, than one that traps itself in the perfect crystal, which gains 1.04 eV with its self-interaction avoided. So it may belong or pass to the host, and that charge may not be stable. Only the nearest neighbours are listed, so longer bonds may be left out. HSE06 often makes so wide a gap too narrow, by a few tenths of an eV or, in the widest, by over 2 eV, so levels may lie further from one edge or both than is given, and one just inside the true gap may be missed. The edges' error also passes into the formation energies of charged states, and of those with a shallow or localised carrier."], "on_the_method": {"known_error": "This sort of defect wasn't checked systematically, but donors' levels deeper than 0.1 eV were 0.4 eV from measured ones on average, and anion vacancies' 0.6 eV; formation energies were 0.5 eV off for Schottky and Frenkel pairs, nearly all in halides, and a like calculation of neutral oxygen vacancies was 0.8 eV off."}}, "run_times": {"this_property": ["Our DFT code, r²SCAN single point (32 atoms, 3×3×3 k-mesh): 14 s on 4 vCPUs (AMD EPYC).", "Our DFT code, HSE06 single point with band energies (32 atoms, 3×3×3 k-mesh, bands at 1 k-point): 97 s on 16 vCPUs (AMD EPYC).", "Our DFT code, r²SCAN single point with band energies (32 atoms, 54 k-points, bands at 4 k-points): 9 s on 16 vCPUs (AMD EPYC).", "Our DFT code, r²SCAN DFPT Γ-point phonons, permittivity and Born charges with their ground state (32 atoms, 3×3×3 k-mesh, further k-points of its own for the field's response): 60 s on 16 vCPUs (AMD EPYC).", "pydefect, finite-size charge corrections, 47 runs: 1 to 3 s each on 4 vCPUs, summing to 1.8 min.", "Its runs, timed or not, include those on the perfect crystal, and any on an element, but not those behind its hull of competing phases."]}}